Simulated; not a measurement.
{"formula": "Rb2NaPaTe4", "space_group": "P2/m", "property": "relaxed structure and formation energy", "method": {"name": "r²SCAN+rVV10", "program": "dft", "known_error": "On compounds of Pa to Cm in our tests, with or without rVV10, it missed over 50 measured formation enthalpies by 0.07 to 0.08 eV per atom and 147 volumes by 2.2% on average. Its competing phases and elements may have used any of our builds. Put on one zero, their energies agreed within 0.13 meV per atom in nine of ten, but about one magnetic run in fifty ended in another state."}, "notes": ["A learned potential took the relaxation's first steps, and DFT finished it. No distortion of lower symmetry was looked for, except any that an order of spins or orbitals brings, so the crystal may be unstable against one.", "The values with spin–orbit coupling rest on a further run, with no atom moved. All the others leave it out. With Pa to Cm we haven't tested the coupling's effect on the formation energy against measurement, and it can differ much between functionals and between programs.", "The hull is built from a list of measured and predicted phases of these elements, in the same method. Most of those were relaxed by a learned potential and then loosely by DFT, which in a few left the potential's cell as it was.", "In our tests the cohesive energies of Th to Cm missed by up to 1 eV per atom.", "A label such as Rb1 counts that element's sites, in the structure's order.", "The formation energy is relative to bcc Rb, bcc Na, tetragonal Pa and trigonal Te.", "Our list of phases has no other structure of this formula, so none was compared.", "Few compounds of Pa have been made, so a missing competing phase is likelier than usual.", "Protactinium has no stable isotope, so this crystal is radioactive.", "Without spin–orbit coupling, a narrow gap in r²SCAN+rVV10 of a compound of Sb, Te, Hg or Tl can be too wide as well as too narrow.", "With spin–orbit coupling a gap in r²SCAN+rVV10 is usually too narrow, so it needn't be nearer the real one than the gap without."], "values": {"formation_energy_eV_per_atom": -1.174, "energy_above_hull_meV_per_atom": 6, "cohesive_energy_eV_per_atom": 3.63, "band_gap_eV": 0.95, "gap_is_direct": false, "least_direct_gap_eV": 1.07, "density_g_per_cm3": 5.13, "volume_Å3_per_atom": 37.82, "magnetic_order": "none", "formation_energy_with_spin_orbit_eV_per_atom": -1.184, "band_gap_with_spin_orbit_eV": 0.68, "least_direct_gap_with_spin_orbit_eV": 0.84, "dimensions_of_bonding": 3, "is_polar": false, "nearest_neighbours_Å": {"Pa–Te": 2.93, "Na–Te": 3.2, "Rb–Te": 3.54}, "neighbours": {"Rb1": "6 Te (4 at 3.70 and 2 at 3.77 Å) [RbTe₆ octahedron, angles 77 to 103°]", "Rb2": "6 Te (2 at 3.54 and 4 at 3.57 Å) [RbTe₆ octahedron, angles 74 to 106°]", "Na": "6 Te (2 at 3.20 and 4 at 3.23 Å) [NaTe₆ octahedron, angles 82 to 98°]", "Pa": "6 Te (2 at 2.93 and 4 at 3.08 Å) [PaTe₆ octahedron, angles 83 to 97°]", "Te1": "1 Pa at 2.93 Å, 2 Na at 3.23 Å and 3 Rb (2 at 3.57 and 1 at 3.77 Å)", "Te2": "2 Pa at 3.08 Å, 1 Na at 3.20 Å and 3 Rb (1 at 3.54 and 2 at 3.70 Å)"}, "lowest_mixture_of_other_formulas": [{"formula": "Rb3NaPa2Te6", "space_group": "C2/m", "share_of_atoms": 0.6, "formation_energy_eV_per_atom": -1.249, "structure_is_from": "Alexandria"}, {"formula": "Rb2Te2", "space_group": "Pbam", "share_of_atoms": 0.2, "formation_energy_eV_per_atom": -1.033, "structure_is_from": "the Materials Project"}, {"formula": "Na3PaTe4", "space_group": "P2/c", "share_of_atoms": 0.2, "formation_energy_eV_per_atom": -1.119, "structure_is_from": "Alexandria"}], "energy_above_that_mixture_meV_per_atom": 6}, "structure": {"cell": {"a": 7.904, "b": 4.607, "c": 8.699, "beta": 107.23}, "sites": [["Rb", "1a", 0, 0, 0], ["Rb", "1e", 0.5, 0.5, 0], ["Na", "1f", 0, 0.5, 0.5], ["Pa", "1g", 0.5, 0, 0.5], ["Te", "2m", 0.2601, 0, 0.7005], ["Te", "2n", 0.2829, 0.5, 0.302]], "relaxed_in": "r²SCAN+rVV10", "before_relaxation": {"source": "a calculated one from the Alexandria database", "space_group": "P2/m", "cell": {"a": 8.079, "b": 4.673, "c": 8.795, "beta": 107.52}, "sites": [["Rb", "1a", 0, 0, 0], ["Rb", "1e", 0.5, 0.5, 0], ["Na", "1f", 0, 0.5, 0.5], ["Pa", "1g", 0.5, 0, 0.5], ["Te", "2m", 0.2632, 0, 0.6975], ["Te", "2n", 0.2882, 0.5, 0.3048]]}}, "notes_on_the_results": {"notes": ["Through its 6 Te, Na shares edges with 2 Na and 4 Pa. Through its 6 Te, Pa shares edges with 4 Na and 2 Pa. That count leaves out Rb.", "The relaxed crystal is itself among the listed phases, one from Alexandria.", "No moments survive from a start with parallel spins.", "The band gap is indirect, from a point near k = (0.29, 0, −0.41) to the zone-boundary point k = (0.5, 0.5, 0). The least direct gap lies at the zone-boundary point k = (0.5, 0.5, 0). Here k is in the reciprocal axes of the conventional cell."]}, "run_times": {"relaxation_and_ground_state": ["The learned potential PET-MAD, first guess at the structure, which DFT may not use (8 atoms): 11 s on 4 vCPUs (AMD EPYC).", "r²SCAN+rVV10 single point, 3 runs (8 atoms): from 9 s (36 k-points) to 29 s (32 k-points, spin-polarised) on 4 vCPUs, summing to 53 s.", "r²SCAN+rVV10 relaxation, 2 runs (8 atoms): 8 s (140 k-points, 2 steps) and 12 s (72 k-points, 7 steps) on 16 vCPUs.", "r²SCAN+rVV10 single point with band energies, 2 runs (8 atoms, 80 k-points): 7 s (bands at 33 k-points) and 13 s (bands at 139 k-points) on 16 vCPUs.", "r²SCAN+rVV10+SOC single point with band energies, 2 runs (8 atoms, 36 k-points): 8 s (bands at 12 k-points) and 12 s (with a search for the band edges over many further k-points) on 16 vCPUs (AMD EPYC).", "Together these used 20 vCPU-minutes."]}}